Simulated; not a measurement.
{"formula": "Sc5Sn3Se", "space_group": "P6_3/mcm", "property": "relaxed structure and formation energy", "method": {"name": "r²SCAN", "program": "dft", "known_error": "On alloys and other crystals with few anions or none in our tests, it missed measured formation enthalpies by 0.05 eV per atom and volumes by 1.5% on average. Its competing phases and elements may have used any of our builds. Put on one zero, their energies agreed within 0.13 meV per atom in nine of ten, but about one magnetic run in fifty ended in another state."}, "notes": ["A learned potential took the relaxation's first steps, and DFT finished it. No distortion of lower symmetry was looked for, except any that an order of spins or orbitals brings, so the crystal may be unstable against one.", "The values with spin–orbit coupling rest on a further run, with no atom moved. All the others leave it out.", "The hull is built from a list of measured and predicted phases of these elements, in the same method. Most of those were relaxed by a learned potential and then loosely by DFT, which in a few left the potential's cell as it was.", "In our tests the cohesive energies of 22 transition metals missed by 0.4 eV per atom on average, and a compound carries its elements' errors in proportion.", "The states at the Fermi level are averaged over about 0.1 eV.", "A label such as Sc1 counts that element's sites, in the structure's order.", "Our list of phases has no other structure of this formula, so none was compared."], "structure": {"cell": {"a": 8.566, "c": 6.342}, "sites": [["Sc", "4d", "1/3", "2/3", 0], ["Sc", "6g", 0.2517, 0, 0.25], ["Sn", "6g", 0.6012, 0, 0.25], ["Se", "2b", 0, 0, 0]], "relaxed_in": "r²SCAN", "before_relaxation": {"source": "a guess, made by putting other elements into another crystal's structure, and relaxing or resizing it with learned potentials", "space_group": "P6_3/mcm", "cell": {"a": 8.569, "c": 6.364}, "sites": [["Sc", "4d", "1/3", "2/3", 0], ["Sc", "6g", 0.2508, 0, 0.25], ["Sn", "6g", 0.5991, 0, 0.25], ["Se", "2b", 0, 0, 0]]}}, "values": {"formation_energy_eV_per_atom": -1.023, "energy_above_hull_meV_per_atom": 0, "cohesive_energy_eV_per_atom": 4.63, "band_gap_eV": 0.0, "states_at_fermi_level_per_eV_per_atom": 0.63, "unenhanced_sommerfeld_coefficient_mJ_per_K2_per_mol_of_atoms": 1.48, "density_g_per_cm3": 5.44, "volume_Å3_per_atom": 22.39, "magnetic_order": "none", "formation_energy_with_spin_orbit_eV_per_atom": -1.024, "band_gap_with_spin_orbit_eV": 0.0, "states_at_fermi_level_with_spin_orbit_per_eV_per_atom": 0.63, "dimensions_of_bonding": 3, "is_polar": false, "nearest_neighbours_Å": {"Sc–Se": 2.68, "Sc–Sn": 2.99}, "neighbours": {"Sc1": "6 Sn at 3.06 Å and 8 Sc (2 at 3.17 and 6 at 3.63 Å)", "Sc2": "2 Se at 2.68 Å (73° apart), 5 Sn (3 at 2.99 and 2 at 3.41 Å) and 10 Sc (4 at 3.63, 2 at 3.73 and 4 at 3.83 Å)", "Sn": "9 Sc (3 at 2.99, 4 at 3.06 and 2 at 3.41 Å) and 2 Sn at 3.61 Å", "Se": "6 Sc at 2.68 Å [SeSc₆ octahedron]"}, "lowest_mixture_of_other_formulas": [{"formula": "Sc6Sn5", "space_group": "Ibam", "share_of_atoms": 0.436, "formation_energy_eV_per_atom": -0.729, "structure_is_from": "the Materials Project"}, {"formula": "Sc5Sn3", "space_group": "P6_3/mcm", "share_of_atoms": 0.36, "formation_energy_eV_per_atom": -0.753, "structure_is_from": "the Materials Project"}, {"formula": "Sc5Se6", "space_group": "C2/m", "share_of_atoms": 0.204, "formation_energy_eV_per_atom": -1.941, "structure_is_from": "Alexandria"}], "energy_above_that_mixture_meV_per_atom": -39}, "notes_on_the_results": {"notes": ["The formation energy is relative to hcp Sc (ferromagnetic in r²SCAN, unlike the real metal; the moments lower that metal by about 40 meV per Sc atom), grey Sn and trigonal Se.", "The relaxed crystal is itself among the listed phases, one built by analogy with a form of Zr₅Sn₃Se.", "Weak moments appear on a coarse mesh of k-points, but the finest leaves only a net 0.43 μB in its cell of 18 atoms, which counts as a trace."]}, "run_times": {"relaxation_and_ground_state": ["The learned potential PET-MAD, first guess at the structure, which DFT may not use (18 atoms): 14 s on 4 vCPUs (AMD EPYC).", "r²SCAN single point, 7 runs (18 atoms): from 13 s (96 k-points, light settings) to 66 s (96 k-points, spin-polarised, light settings) on 4 vCPUs (AMD EPYC), summing to 5.1 min.", "r²SCAN single point, 5 runs (spin-polarised): from 10 s (18 atoms, 96 k-points, light settings) to 39 s (18 atoms, 288 k-points) on 16 vCPUs (AMD EPYC), summing to 2.3 min.", "r²SCAN relaxation (18 atoms, 150 k-points, spin-polarised, 4 steps): 23 s on 16 vCPUs (AMD EPYC).", "r²SCAN single point with band energies (18 atoms, 150 k-points, bands at 78 k-points): 21 s on 16 vCPUs (AMD EPYC).", "r²SCAN single point with density of states (18 atoms, 80 k-points, 640-point k-mesh for the density of states): 15 s on 16 vCPUs (AMD EPYC).", "r²SCAN+SOC single point with density of states (18 atoms, 80 k-points, 640-point k-mesh for the density of states): 44 s on 16 vCPUs (AMD EPYC).", "Together these used 86 vCPU-minutes."]}}